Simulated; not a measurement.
{"formula": "Ta3W", "space_group": "Immm", "property": "phonon spectrum", "method": {"name": "harmonic phonons by finite displacements in r²SCAN", "program": "The DFT code for the forces and phonopy 4.13 for the interpolation, with our own scripts for the force constants and sums", "known_error": "In our tests on crystals that r²SCAN makes metals without moments, the entropy at 298 K was typically 2% from the measured one and at worst 13% too low (13 crystals), the highest optical frequency at Γ, without any longitudinal shift, typically 4% and at worst 14% (14), and the zone's boundary wasn't tested."}, "notes": ["The force constants are from frozen waves at 5 distinct wavevectors, on a superlattice that is at least 6 Å across.", "The electrons are smeared by 0.15 eV, which weakens any anomaly that comes from the Fermi surface.", "On a superlattice under 10 Å across the displacements may be off by 5% or more, since it has few of the long waves on which they rest.", "The sums over the modes are given whether or not the crystal survives to each temperature, and leave out anharmonicity, thermal expansion and the electrons' part.", "The k-points can move a metal's low modes far: in our tests a denser mesh raised one by half in one metal, and made a large imaginary one real in another.", "An instability that the Fermi surface causes between the calculated wavevectors could be missed, as could a weak one to a uniform strain.", "The Debye temperature is that of a Debye spectrum with the same mean frequency, and can lie far from the usual one, which rests on the sound waves.", "The dispersion's lines are in the reciprocal axes of the conventional cell, and run from Γ up to the wave that doubles the primitive cell. A point with * is interpolated, which is least sure for the lowest branches, and can make a real mode imaginary. On a superlattice under 10 Å across, a low mode with * can be off by half or more, as one was in our test of HfVGe.", "Wavevectors q are in the reciprocal axes of the conventional cell.", "The values leave out spin–orbit coupling."], "values": {"has_imaginary_modes": false, "highest_frequency_cm-1": 189, "optical_frequencies_at_gamma_cm-1": [122, 145, 146, 152, 165, 165, 170, 178, 183], "frequencies_at_zone_boundary_cm-1": {"q = (0, 0, 1)": [82, 82, 85, 88, 115, 127, 134, 155, 172, 178, 179, 189], "q = (0, 1/2, 1/2)": [82, 87, 88, 92, 130, 139, 139, 151, 152, 158, 168, 170], "q = (1/2, 0, 1/2)": [114, 116, 123, 127, 131, 140, 145, 150, 156, 162, 172, 180], "q = (1/2, 1/2, 0)": [117, 119, 122, 124, 127, 134, 156, 163, 164, 174, 179, 181]}, "dispersion_cm-1": {"(ζ, 0, 0)": {"ζ = 0": [0, 0, 0, 122, 145, 146, 152, 165, 165, 170, 178, 183], "ζ = 1/4*": [49, 52, 102, 129, 139, 141, 154, 161, 169, 172, 172, 176], "ζ = 1/2*": [105, 109, 128, 129, 135, 142, 147, 149, 153, 163, 171, 181], "ζ = 3/4*": [100, 102, 104, 108, 123, 145, 150, 157, 158, 161, 171, 183], "ζ = 1": [82, 82, 85, 88, 115, 127, 134, 155, 172, 178, 179, 189]}, "(0, ζ, 0)": {"ζ = 0": [0, 0, 0, 122, 145, 146, 152, 165, 165, 170, 178, 183], "ζ = 1/4*": [23, 51, 74, 128, 135, 138, 143, 150, 161, 169, 175, 178], "ζ = 1/2*": [78, 88, 104, 114, 115, 115, 135, 149, 161, 162, 165, 174], "ζ = 3/4*": [88, 90, 91, 93, 109, 133, 138, 144, 164, 174, 176, 178], "ζ = 1": [82, 82, 85, 88, 115, 127, 134, 155, 172, 178, 179, 189]}, "(0, 0, ζ)": {"ζ = 0": [0, 0, 0, 122, 145, 146, 152, 165, 165, 170, 178, 183], "ζ = 1/4*": [16, 21, 36, 119, 134, 148, 157, 160, 170, 170, 175, 184], "ζ = 1/2*": [35, 42, 71, 111, 126, 134, 157, 164, 169, 171, 175, 186], "ζ = 3/4*": [59, 63, 98, 101, 112, 121, 151, 155, 172, 175, 178, 188], "ζ = 1": [82, 82, 85, 88, 115, 127, 134, 155, 172, 178, 179, 189]}}, "density_of_states": {"bin_width_cm-1": 10, "percent_of_modes": [0, 0, 0, 1, 1, 1, 1, 2, 3, 4, 5, 8, 12, 10, 10, 13, 14, 11, 5]}, "mean_frequency_cm-1": 137, "mean_frequency_by_element_cm-1": {"Ta": 135, "W": 144}, "debye_temperature_of_the_mean_frequency_K": 264, "widest_gap_cm-1": 0, "zero_point_energy_meV_per_atom": 25.6, "vibrational_free_energy_meV_per_atom": {"50 K": 25, "100 K": 21, "200 K": 0, "298 K": -33, "600 K": -177, "1000 K": -428}, "vibrational_entropy_J_per_K_mol_atoms": {"50 K": 3.4, "100 K": 12.7, "200 K": 27.2, "298 K": 36.6, "600 K": 53.7, "1000 K": 66.4}, "isochoric_heat_capacity_J_per_K_mol_atoms": {"50 K": 8.3, "100 K": 18.1, "200 K": 22.9, "298 K": 24.0, "600 K": 24.7, "1000 K": 24.9}, "isochoric_specific_heat_at_298_K_J_per_g_K": 0.132, "mean_on_site_force_constant_N_per_m": {"Ta": 206, "W": 236}, "rms_displacement_along_one_axis_at_298_K_Å": {"Ta": 0.058, "W": 0.055}, "rms_displacement_along_one_axis_at_0_K_Å": {"Ta": 0.028, "W": 0.027}, "rms_displacement_by_axis_at_298_K_Å": {"Ta": {"a": 0.062, "b": 0.057, "c": 0.057}, "W": {"a": 0.057, "b": 0.055, "c": 0.054}}}, "structure": {"cell": {"a": 3.258, "b": 4.622, "c": 9.263}, "sites": [["Ta", "2a", 0, 0, 0], ["Ta", "4j", 0.5, 0, 0.2593], ["W", "2c", 0.5, 0.5, 0]], "relaxed_in": "r²SCAN", "starting_structure": "a calculated one from the Alexandria database"}, "ground_state": {"method": "r²SCAN", "program": "dft", "energy_above_hull_meV_per_atom": 0, "magnetic_order": "none"}, "notes_on_the_results": {"notes": ["The zone's boundary is listed only where a wave doubles the cell. The softest mode there has 50% of its kinetic energy on Ta and 50% on W, and moves the atoms mostly along b.", "The spectrum has no gap wider than 6 cm⁻¹."]}, "run_times": {"this_property": ["r²SCAN single point, 23 runs: from 15 s (4 atoms, 2,240 k-points) to 42 s (8 atoms, 1,120 k-points) on 16 vCPUs, summing to 12 min.", "phonopy, phonon spectrum and thermal properties from given force constants (4 atoms): 2 s on 4 vCPUs (Intel Xeon).", "phonopy, phonon density of states from given force constants (4 atoms): 1 s on 4 vCPUs (Intel Xeon).", "phonopy, phonon dispersion from given force constants (4 atoms): 2 s on 4 vCPUs (Intel Xeon).", "Together these used 3.1 vCPU-hours."]}}